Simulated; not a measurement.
{"formula": "Cs2Cu2ZrSe4", "space_group": "C222", "property": "spin–orbit splittings at the band edges", "method": {"name": "r²SCAN with spin–orbit coupling", "program": "dft", "known_error": "In our tests on 11 semiconductors with no atom heavier than tellurium, r²SCAN's split-off energies were typically 5% under the measured ones (in Carrier and Wei, arXiv:cond-mat/0403409), while its gaps are usually too narrow, and its spin splittings have had only one test against measurement (Sakano et al., arXiv:1205.3005)."}, "notes": ["The bands, and so the gap, were made self-consistent with spin–orbit coupling, with no atom moved.", "Coordinates of k are in the reciprocal axes of the conventional cell.", "The remaining notes are on the crystal's structure and ground state.", "r²SCAN+rVV10 puts Cu's and Ag's filled d levels too high, so such a compound's gap is typically 0.6 to 1.1 eV too narrow, and can close."], "structure": {"cell": {"a": 5.918, "b": 14.398, "c": 5.923}, "sites": [["Cs", "4k", 0.25, 0.25, 0.2579], ["Cu", "2a", 0, 0, 0], ["Cu", "2c", 0.5, 0, 0.5], ["Zr", "2b", 0, 0.5, 0], ["Se", "8l", 0.2461, 0.0952, 0.747]], "relaxed_in": "r²SCAN+rVV10", "starting_structure": "a calculated one, made by putting other elements into a structure from the Materials Project or the Crystallography Open Database and relaxing it with the learned potential PET-OMat"}, "values": {"r²SCAN_gap_without_the_coupling_eV": 2.02, "r²SCAN_gap_with_the_coupling_eV": 2.0, "valence_top_at": "near k = (0, 0, 0.25)", "conduction_bottom_at": "zone-boundary point k = (0, 1, 0)", "valence_spin_splitting_meV": 43, "conduction_spin_splitting_meV": 0, "conduction_spin_splitting_coefficient_α_eV_Å": 0.08}, "ground_state": {"method": "r²SCAN+rVV10", "program": "dft", "energy_above_hull_meV_per_atom": 13, "magnetic_order": "none"}, "notes_on_the_results": {"notes": ["Without the coupling, neither edge is a threefold level that lies clear of the other bands, so no split-off energy is given.", "Spins at the valence edge: the band's two branches lie 43 meV apart, with their spins along [0 0 1]. The edge is a valley away from the k-points at which time reversal makes them meet, so it has no linear coefficient. Of such points the band comes nearest to the edge at the zone-boundary point k = (0, 0, 0.5), 18 meV lower, near which its branches part by 2αk, with α of 0.15 eV Å along [0 0 1] and next to nothing across it.", "Spins at the conduction edge: the band's two branches lie within 1 meV of each other. Near the zone-boundary point k = (0, 1, 0) they part by 2αk, with a linear coefficient α of 0.08 eV Å along [1 0 0], under 0.05 along [0 0 1], and next to nothing at right angles to both. The spins turn the opposite way to k as k goes round the point, in Dresselhaus's pattern. Their component along any one axis makes up at most 81% of their squared length, with each direction of k weighted by its splitting squared. Rashba's pattern makes up 0% of the spins' squared length, with the same weights."]}, "run_times": {"this_property": ["r²SCAN single point, 2 runs (9 atoms): 6 s (36 k-points) and 35 s (160 k-points) on 4 vCPUs (Intel Xeon).", "r²SCAN single point with band energies, 2 runs (9 atoms, 36 k-points): 18 s (bands at 63 k-points) and 27 s (bands at 15 k-points) on 4 vCPUs (Intel Xeon).", "r²SCAN+SOC single point with band energies (9 atoms, 36 k-points, with a search for the band edges over many further k-points): 2.3 min on 16 vCPUs (Intel Xeon).", "Together these used 43 vCPU-minutes."]}}